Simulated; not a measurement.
{"formula": "K2Cu(SO4)Cl2", "space_group": "Pnma", "property": "a calculation that gave no result", "of": {"calculation": "magnetocrystalline anisotropy", "settings": {"functional": "r2SCAN", "self-consistent": true}}, "method": {"name": "magnetocrystalline anisotropy, for the crystal as relaxed in r²SCAN+U (U = 3 eV on Cu)", "program": "dft"}, "notes": ["The remaining notes are on the crystal's structure and ground state.", "In our tests on ten oxides and oxychlorides of divalent Cu, the gap in r²SCAN with a U missed measured ones by 0.4 eV on average, and was from 1.0 too narrow to 0.4 too wide.", "r²SCAN+U can choose the wrong magnetic order, or give one to a crystal that really has none."], "caution": "The crystal's structure or ground state is in some doubt; see the notes after the results.", "structure": {"cell": {"a": 7.749, "b": 6.046, "c": 16.419}, "sites": [["K", "4c", 0.1175, 0.25, 0.2126], ["K", "4c", 0.1177, 0.25, 0.5954], ["Cu", "4c", 0.1196, 0.25, 0.9601], ["S", "4c", 0.1291, 0.25, 0.8016], ["Cl", "4c", 0.3389, 0.25, 0.0503], ["Cl", "4c", 0.3974, 0.25, 0.4527], ["O", "4c", 0.2754, 0.25, 0.8622], ["O", "4c", 0.4732, 0.25, 0.6429], ["O", "8d", 0.1323, 0.0507, 0.7511]], "relaxed_in": "r²SCAN+U (U = 3 eV on Cu)", "starting_structure": "a measured one from the Crystallography Open Database"}, "ground_state": {"method": "r²SCAN+U", "program": "dft", "energy_above_hull_meV_per_atom": 0, "magnetic_order": "ferromagnetic", "kind_of_order_is_decided_in_this_method": false}, "notes_on_the_results": {"notes": ["The anisotropy is not settled, since letting the spins cant changes it by more than their canting explains, as where the runs fill the orbitals in different ways. The finest k-mesh has 18 points, with a smearing of 0.05 eV.", "The remaining notes are on the crystal's structure and ground state.", "The magnetic order is undecided, since the lowest states are too close to rank with confidence.", "The gap depends on the order: in r²SCAN+U and on the same k-points, another state, with opposed spins and no net moment, has a gap that is 0.12 eV wider."]}, "run_times": {"this_calculation": ["r²SCAN single point with force-theorem magnetic anisotropy, stopped by an error (40 atoms, 18 k-points, spin-polarised): 1.7 min on 16 vCPUs (AMD EPYC).", "r²SCAN single point (40 atoms, 18 k-points, spin-polarised): 52 s on 16 vCPUs (AMD EPYC).", "pymatgen, Ewald sums of magnetic dipoles: 2 s on 4 vCPUs (Intel Xeon).", "r²SCAN+SOC single point, 6 runs (40 atoms, 18 k-points): 3.9 to 7.7 min each on 16 vCPUs (AMD EPYC), summing to 35 min.", "Together these used 10 vCPU-hours."]}}